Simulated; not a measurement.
{"step": "HCOOH* → HCOO* + H*", "covered_by": "CH2CHCH2*, 3 in the cell, or 2.7 a nm²", "face": "Mo(321)", "about": "Part of a network of reactions for the thermal atomic layer deposition of Mo on itself. The slab was cut from the crystal at rev-vdW-DF2's lattice (a = 3.149 Å), and is 8.2 Å thick, with its lowest 45% of atoms held. It has narrow (110) terraces, between close-packed steps. In rev-vdW-DF2's tests of this slab with Cl, CO and an adatom, a finer k-mesh than the energies' moved an energy of adsorption by up to 0.02 eV (0.9%), a wider cell (where the site was the same) by 0.010 eV (0.5%), and more held layers by 0.007 eV (0.4%), where the percentages are of those energies' mean size.", "method": "Plane-wave PAW DFT in our DFT code. rev-vdW-DF2 made the structures and vibrations, from starts that learned potentials proposed, and r²SCAN+rVV10, optB88-vdW and RPBE are single points on those structures. optB88-vdW is close kin to rev-vdW-DF2, so their agreement shows little. RPBE has no dispersion, so it binds large fragments too weakly, to the slab and to each other. A star marks what is adsorbed. Energies are electronic, with no zero-point energy unless they say so. PET-MAD ran with D3 dispersion. The slab is Mo66, with its lowest 30 atoms held, in a cell of 1.11 nm² by 25 Å, with a dipole correction. Its k-mesh is 2×2 shifted for structures and 3×3 for energies, which are extrapolated from a Gaussian smearing of 0.2 eV. Each energy had a search for lower electronic states. rev-vdW-DF2's also tested for a magnet, and the other methods have spin only where it found one. In a bond or a structure the slab's atoms are marked (s) and the layer's (l), and z is from the slab's highest atom under the layer alone. Atoms count as bonded within 1.22 times the sum of their covalent radii plus 0.1 Å, and hollows of different stacking aren't told apart. Wavenumbers are with the slab held still, so by the reduced mass the stretch of a bond to one of its atoms is too low, by up to about half where that atom is much the lighter. The layer is held still too, so the stretch of a heavy atom's bond to one of its light atoms can be several times too low. The layer's copies are spectators, and whatever the equation names is added to them. Every structure has that same count, which stay whole on the slab but are arranged anew, and its energy is taken against the layer alone, as its own search arranged it, which needn't be the lowest way. What is added can squeeze the spectators into the rest of a small cell, which can cost more than on a wide face at this coverage. Only a metal atom that is added, bare or in a complex, may bond to spectators, and not if one of its ligands is their like. Any other bond to one counts as another species, and so as another step. Whether such a layer would form, or last at a process's temperature, isn't tested here. Each reactant and product is at its lowest found, in a cell of its own with the whole layer.", "the_layer_alone_in_rev-vdW-DF2": {"copies_by_their_bonds": {"C to 1 Mo; C to 2 Mo; C to 3 Mo; H to 1 Mo (×2)": 3}}, "search": "The learned potential PET-MAD began 18 scans and 40 guesses with the bonds half made, tried tops in 64 further arrangements of the spectators, and refined the lowest. DFT tried 3 of its lowest paths, and a lower one may exist. Moves between sites, of the spectators too, are taken to be faster than the step.", "known_errors": ["Against 15 barriers of small molecules on Ru, Rh, Ir and NiAl, derived from measurements (three are those of functionals that match molecular beams, one of them RPBE), the mean absolute error was 0.41 eV (46% of the mean size) in rev-vdW-DF2, 0.50 (55%) in r²SCAN+rVV10, 0.35 (39%) in optB88-vdW and 0.16 (18%) in RPBE. On average rev-vdW-DF2 put the 7 from the gas 0.56 eV (77%) too low, the 5 splittings on the surface 0.29 eV (31%) too low and the 3 recombinations 0.28 eV (22%) too high. In rev-vdW-DF2, 29 differences between them of over 0.2 eV (0.87 on average) were 58% off, and 86% had the right sign. So rev-vdW-DF2 missed our pass mark (0.2 eV and 25%, with differences under 50% off and 85% right in sign). RPBE met it. Trends between faces are barely tested. No measured case had a halogen, a precursor or a large ligand, or was on Mo or a silicide.", "That check is of clean faces. Among spectators only two values were checked, water's binding among O on Ru and CO's barrier to burning among O on Rh (with 0.44 of a layer, against the measured 0.5), and the mean absolute error was 0.18 eV (20% of the mean size) in rev-vdW-DF2, 0.33 (37%) in r²SCAN+rVV10, 0.18 (21%) in optB88-vdW and 0.27 (30%) in RPBE. These are too few for a pass.", "A lower arrangement may exist. A fragment that is no step's reactant has seldom had such a start.", "Of 161 random states and tops on covered faces, a search twice as long from another seed found one lower by over 0.1 eV for 29 (18%), by 1.12 eV at most, and only a higher one for 25. It found one for 1 of the 2 that had none.", "In 14 random cases with no spin in the narrower cells, VASP's r²SCAN+rVV10 gave the saddles' heights over their two ends within 0.008 eV of this program's on average (1.0% of their mean size), and 0.04 eV at worst."], "outcome": "The top is a saddle that was converged on DFT's forces, with a negative curvature along its mode. DFT relaxations from its two sides gave the structures before and after it. Those could stop at 0.05 eV/Å, so either may be a shelf and no true minimum.", "top_above_the_reactants_eV": {"covered": {"rev-vdW-DF2": 0.25, "r²SCAN+rVV10": 0.29, "optB88-vdW": 0.29, "RPBE": 0.29, "range": "0.04 eV, 14% of their mean size (0.04 eV without RPBE)"}, "clean": {"rev-vdW-DF2": 0.6, "r²SCAN+rVV10": 0.63, "optB88-vdW": 0.69, "RPBE": 1.07}}, "top_above_the_free_molecule_eV": {"covered": {"rev-vdW-DF2": -1.38, "r²SCAN+rVV10": -1.58, "optB88-vdW": -1.38, "RPBE": -0.11, "range": "1.47 eV, 132% of their mean size (0.20 eV without RPBE)", "signs": "agree"}, "clean": {"rev-vdW-DF2": -1.16, "r²SCAN+rVV10": -1.42, "optB88-vdW": -1.07, "RPBE": 0.0}}, "top_above_the_products_eV": {"covered": {"rev-vdW-DF2": 1.56, "r²SCAN+rVV10": 1.62, "optB88-vdW": 1.58, "RPBE": 1.69, "range": "0.13 eV, 8% of their mean size (0.06 eV without RPBE)"}, "clean": {"rev-vdW-DF2": 2.0, "r²SCAN+rVV10": 2.12, "optB88-vdW": 2.18, "RPBE": 2.55}}, "reaction_energy_eV": {"covered": {"rev-vdW-DF2": -1.31, "r²SCAN+rVV10": -1.33, "optB88-vdW": -1.29, "RPBE": -1.4, "range": "0.11 eV, 8% of their mean size (0.04 eV without RPBE)", "signs": "agree"}, "clean": {"rev-vdW-DF2": -1.4, "r²SCAN+rVV10": -1.49, "optB88-vdW": -1.49, "RPBE": -1.48}}, "rise_of_the_top_from_the_clean_face_eV": {"rev-vdW-DF2": -0.22, "r²SCAN+rVV10": -0.16, "optB88-vdW": -0.3, "RPBE": -0.11, "range": "0.19 eV, 96% of their mean size (0.14 eV without RPBE)", "signs": "agree"}, "rates": {"about": "By transition-state theory, at kT/h over the highest in free energy of the top and the two sides, with no tunnelling, diffusion or count of equivalent paths. Where two fragments meet, a constant is per site, and is to be multiplied by both coverages. The adsorbate's atoms vibrate harmonically on a rigid slab, with imaginary modes and those under 50 cm⁻¹ raised to that, which understates the entropy of what is loosely bound. They leave out the layer's own vibrations and the entropy of its arrangements.", "°C": [200, 300, 400], "forward": {"rev-vdW-DF2_zero_point_change_to_the_top_eV": -0.17, "rev-vdW-DF2_prefactor_over_the_top_at_300_°C_per_s": "5.0e+12", "log10_rate_constant_per_s": {"rev-vdW-DF2": [11.8, 12.0, 12.1], "r²SCAN+rVV10": [11.3, 11.6, 11.8], "optB88-vdW": [11.3, 11.6, 11.8], "RPBE": [11.4, 11.7, 11.9], "range": [0.5, 0.4, 0.3], "range_without_RPBE": [0.5, 0.4, 0.3]}}, "backward": {"rev-vdW-DF2_zero_point_change_to_the_top_eV": -0.11, "rev-vdW-DF2_prefactor_over_the_top_at_300_°C_per_s": "1.6e+12", "log10_rate_constant_per_s": {"rev-vdW-DF2": [-3.3, -0.5, 1.4], "r²SCAN+rVV10": [-3.9, -1.1, 0.9], "optB88-vdW": [-3.6, -0.8, 1.2], "RPBE": [-4.7, -1.7, 0.4], "range": [1.4, 1.2, 1.0], "range_without_RPBE": [0.6, 0.6, 0.5]}}, "from_the_gas": {"about": "Of an ideal gas that is trapped at every collision, and then either leaves or takes this step, on 15 sites a nm². It assumes a free way to where the path begins, which may be a ready hole in the layer, so the real chance may be orders of magnitude lower.", "collisions_per_site_and_s_at_10_Pa": [12000.0, 11000.0, 10000.0], "log10_chance_per_collision_if_the_way_in_is_free": {"rev-vdW-DF2": [0.0, 0.0, 0.0], "r²SCAN+rVV10": [0.0, 0.0, 0.0], "optB88-vdW": [0.0, 0.0, 0.0], "RPBE": [-2.0, -2.4, -2.7], "range": [2.0, 2.4, 2.7], "range_without_RPBE": [0.0, 0.0, 0.0]}}}, "in_rev-vdW-DF2": {"apart": {"HCOOH*": "O to 3 Mo; C to 3 Mo; O to 1 Mo", "H*": "H to 3 Mo", "HCOO*": "O to 1 Mo (×2)"}, "along_the_path": {"before": {"eV_against_the_top_on_the_structures_mesh": -0.25, "parting_O4–H5_Å": 1.0, "bonded": "O to 3 Mo; C to 3 Mo; O to 1 Mo"}, "top": {"eV_against_the_top_on_the_structures_mesh": 0.0, "parting_O4–H5_Å": 1.28, "bonded": "O to 3 Mo; C to 3 Mo; O to 1 Mo; H to 1 Mo"}, "after": {"eV_against_the_top_on_the_structures_mesh": -1.17, "parting_O4–H5_Å": 2.44, "bonded": "O to 3 Mo; C to 3 Mo; O to 1 Mo; H to 3 Mo"}}, "at_the_top": {"bonds_to_the_slab_Å": {"O1–Mo(s)": [2.16, 2.17, 2.23], "C2–Mo(s)": [2.49, 2.5, 2.56], "O4–Mo(s)": [2.24], "H5–Mo(s)": [2.11]}, "own_bonds_Å": {"O1–C2": 1.44, "C2–H3": 1.11, "C2–O4": 1.38}, "bader_charge_e": -1.28, "bader_charges_e": {"O1": -1.09, "C2": 0.62, "H3": 0.06, "O4": -1.03, "H5": 0.16}, "work_function_eV": {"the_layer_alone": 3.6, "with_it": 3.73}, "wavenumbers_cm-1": "1307i 176 230 276 295 339 367 605 673 726 993 1052 1116 1183 2846", "to_the_nearest_spectators_Å": ["O1–C(l) 3.23", "H3–H(l) 3.26", "O1–C(l) 3.50"], "structure_Å": "O1 0.00 0.00 0.63; C2 1.02 1.02 0.72; H3 0.66 1.82 1.41; O4 2.19 0.45 1.18; H5 2.33 -0.54 0.38; Mo(s) 0.10 0.52 -1.53; Mo(s) -2.08 -0.26 0.05; Mo(s) 0.26 -2.03 -0.06; Mo(s) 1.13 2.95 -0.86; Mo(s) 3.08 1.04 -0.79; C(l) -2.80 -0.88 1.98; H(l) 2.74 4.05 2.57; C(l) 1.02 -3.10 1.90"}}, "doubts": ["The barrier to getting through the layer from the gas has no estimate here, and may be what limits this step."], "run_times": ["a search for a fragment's layers with the learned potential PET-MAD (162 atoms): 6,556 s on 16 vCPUs (AMD EPYC).", "anneals by molecular dynamics, and relaxations with a learned potential, and not DFT (90 atoms): 117 s on one shared H100.", "relaxations with a learned potential, and not DFT (90 atoms): 1 s on one shared H100.", "rev-vdW-DF2 relaxation of a slab in our DFT code, 5 runs (90 atoms): 146 to 466 s each on 16 vCPUs (Intel Xeon).", "rev-vdW-DF2 single point on a slab in our DFT code, with a search for lower electronic states, 4 runs (90 to 95 atoms): 73 to 850 s each on 16 vCPUs (AMD EPYC, Intel Xeon).", "a search for a fragment's poses with the learned potential PET-MAD (71 atoms): 361 s on 16 vCPUs (Intel Xeon).", "a search for a step's saddles with the learned potential PET-MAD, 2 runs (71 to 95 atoms): 892 to 1,618 s each on 16 vCPUs (AMD EPYC, Intel Xeon).", "a search for a fragment's poses among spectators with the learned potential PET-MAD (95 atoms): 430 s on 16 vCPUs (Intel Xeon).", "rev-vdW-DF2 search for a saddle and its ends in our DFT code, with the learned potential PET-MAD choosing the steps (95 atoms): 859 s on 16 vCPUs (AMD EPYC).", "r²SCAN+rVV10 single point on a slab in our DFT code, with a search for lower electronic states, 2 runs (90 to 95 atoms): 208 to 221 s each on 16 vCPUs (AMD EPYC, Intel Xeon).", "optB88-vdW single point on a slab in our DFT code, with a search for lower electronic states, 2 runs (90 to 95 atoms): 55 to 162 s each on 16 vCPUs (AMD EPYC, Intel Xeon).", "RPBE single point on a slab in our DFT code, with a search for lower electronic states, 2 runs (90 to 95 atoms): 47 to 80 s each on 16 vCPUs (AMD EPYC, Intel Xeon).", "rev-vdW-DF2 force constants of an adsorbate by finite differences in our DFT code (95 atoms): 439 s on 16 vCPUs (AMD EPYC)."]}